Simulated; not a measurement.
{"formula": "MgMnIn4S8", "space_group": "R3m", "property": "refractive index and optical absorption", "method": {"name": "r²SCAN by independent particles, moved to HSE06's gap, without excitons, local fields, phonons or spin–orbit coupling", "program": "dft", "known_error": "We have no test on magnets, and in our tests on 54 other crystals with direct gaps over 1.2 eV, it missed the refractive index measured below the gap by 3% on average."}, "notes": ["Spin–orbit coupling, which is left out, may change the gap and this spectrum.", "HSE06 can hold up moments and open a false gap in a compound that is really a metal, as many with one d electron or a mixed valence are.", "The onsets share the error of HSE06's gap. In our tests on eight chalcogenides of divalent manganese, HSE06 missed the measured gap by 0.3 eV on average, and was about 1 eV too narrow in the one oxide.", "The remaining notes are on the crystal's structure and ground state.", "r²SCAN can choose the wrong magnetic order, or give one to a crystal that really has none."], "caution": "Some of these results are doubtful; see the notes after them.", "values": {"refractive_index_at_long_wavelengths": 2.45, "electronic_permittivity": 6.0, "refractive_index_at_589_nm": 2.61, "refractive_index_at_589_nm_by_polarisation": {"across c": 2.62, "along c": 2.59}, "birefringence_at_long_wavelengths": 0.032, "birefringence_at_589_nm": 0.046, "abbe_number": null, "onset_of_direct_absorption_at_1_per_μm_eV": 2.43, "onset_above_band_gap_eV": 1.34, "onset_of_direct_absorption_at_10_per_μm_eV": 3.51, "direct_absorption_at_589_nm_per_μm": 0.41, "efficiency_of_an_ideal_solar_cell_0.5_μm_thick_by_direct_absorption_percent": 10.0}, "structure": {"cell": {"a": 7.652, "c": 18.526}, "sites": [["Mg", "3a", 0, 0, 0], ["Mn", "3a", 0, 0, 0.3753], ["In", "3a", 0, 0, 0.7607], ["In", "9b", 0.1625, 0.8375, 0.2144], ["S", "3a", 0, 0, 0.1342], ["S", "3a", 0, 0, 0.6238], ["S", "9b", 0.1525, 0.8475, 0.4642], ["S", "9b", 0.1768, 0.8232, 0.9613]], "relaxed_in": "r²SCAN", "starting_structure": "a calculated one from the Alexandria database"}, "ground_state": {"method": "r²SCAN", "program": "dft", "energy_above_hull_meV_per_atom": 18, "magnetic_order": "antiferromagnetic"}, "notes_on_the_results": {"notes": ["Every transition is moved up by 0.77 eV, which makes the least direct gap 1.09 eV, as in HSE06. That is also its band gap.", "The transition across r²SCAN's least direct gap is weak: its Kane energy 2|p|²/m is 0.04 eV, as a mean over polarisations (0.06 across c and 0.00 along c). The first transition at that point whose mean Kane energy is 1 eV or more lies 1.34 eV higher.", "Direct absorption that is under 1 per μm, but can still matter in a thick piece, begins at the least direct gap of 1.09 eV.", "Some polarisation reaches 1 per μm at 2.36 eV, and at 2.45 eV all of them do, a spread of 0.09 eV. By axis, it is first reached at 2.38 eV across c and 2.45 eV along c.", "Up to 8 eV, the mean ε₂, smoothed by 0.1 eV, has a peak of 9.7 at 6.7 eV.", "Light of 589 nm lies above the direct gap, so the index there is the real part of a complex one, which we haven't tested and which can change fast with the wavelength. The mean index rises by 0.1741 from 656 to 486 nm, for an Abbe number of 9.3, which doesn't count, since the crystal absorbs at or near those wavelengths.", "Sunlight (AM1.5G) offers 44.5 mA/cm² above the band gap of 1.09 eV, of which a film 500 nm thick on a mirror, with no reflection at its front, absorbs 14.2. With only the radiative loss of a perfect absorber with that gap, a film's efficiency would be 10.0%. That is as uncertain as the absorption near the edge.", "The shift exceeds the gap that it corrects, so the strength of the absorption near the edge is uncertain. Where that absorption is strong, the index is uncertain too, even at long wavelengths. In a magnet one shift for all transitions is crude, and those within an ion's own shell, which colour many such crystals, are missing.", "The order of its spins splits polarisations that the given structure makes alike, so the spread of the onsets is unsure, and the birefringence may owe something to that order.", "The remaining notes are on the crystal's structure and ground state.", "Without a U, the gap in r²SCAN of a compound with moments on an open d shell can be several times too narrow."]}, "run_times": {"this_property": ["HSE06 single point with band energies (28 atoms, 12 k-points, bands at 7 k-points, spin-polarised): 2.8 min on 16 vCPUs (AMD EPYC).", "r²SCAN single point with independent-particle optics, 2 runs (28 atoms, 64 k-points, spin-polarised): 66 s (1 k-point for the optics, 45 empty bands) and 3.6 h (127 empty bands, k·p interpolation between the k-points) on 16 vCPUs (AMD EPYC).", "Together these used 58 vCPU-hours."]}}